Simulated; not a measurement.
{"formula": "GdRu2Si2", "space_group": "I4/mmm", "property": "electric field gradients and quadrupole couplings", "method": {"name": "r²SCAN", "program": "dft", "known_error": "In our tests on 74 crystals, none a known magnet or with a U, 83 quadrupole couplings lay typically 10% from the measured ones, but small ones can be far off, and in four salts with nearly degenerate d orbitals Fe's Mössbauer splittings were mostly 1.6 to 3 times too large."}, "notes": ["The gradients are for atoms at rest. Vzz is the tensor's principal value of largest size. A coupling is the size of eQVzz/h, for the isotope's tabulated quadrupole moment Q (Stone, IAEA, INDC(NDS)-0833, 2021).", "Spin–orbit coupling is left out, which can move the gradients at and beside Gd. In our tests it moved some heavy elements' by next to nothing, and Bi's in Bi₂Se₃ by over half.", "The gradient at Gd is less sure than the known error says: in our tests on three metals, Gd's was 0.4 to 1.6 times the measured one.", "The gradients are those of the magnetic state, whose order, uneven filling of the orbitals or slight distortion can give a site a gradient or an asymmetry that the structure's symmetry forbids. Where it makes a site's atoms differ, the largest is given. An NQR line leaves out the hyperfine field of that order, which would split it.", "The remaining notes are on the crystal's structure and ground state.", "r²SCAN can choose the wrong magnetic order in a metal."], "caution": "Some of these results are doubtful; see the notes after them.", "values": {"sites": {"Gd": {"Vzz_1e21_V_per_m2": -19.3, "asymmetry": 0.0, "Vzz_axis": "along c (towards a neighbouring Si)", "isotope": "155Gd", "quadrupole_coupling_size_MHz": 594, "highest_NQR_line_MHz": 297}, "Ru": {"Vzz_1e21_V_per_m2": 6.22, "asymmetry": 0.0, "isotope": "101Ru", "quadrupole_coupling_size_MHz": 69.2, "highest_NQR_line_MHz": 20.8}, "Si": {"Vzz_1e21_V_per_m2": 2.43, "asymmetry": 0.0}}}, "structure": {"cell": {"a": 4.173, "c": 9.607}, "sites": [["Gd", "2a", 0, 0, 0], ["Ru", "4d", 0, 0.5, 0.25], ["Si", "4e", 0, 0, 0.3663]], "relaxed_in": "r²SCAN", "starting_structure": "a calculated one from the Materials Project"}, "ground_state": {"method": "r²SCAN", "program": "dft", "energy_above_hull_meV_per_atom": 0, "magnetic_order": "ferromagnetic", "kind_of_order_is_decided_in_this_method": false}, "notes_on_the_results": {"notes": ["At Ru and Si, a coarser mesh of k-points may change the gradient by up to a quarter, or by 0.04 × 10²¹ V/m² where it is small.", "The remaining notes are on the crystal's structure and ground state.", "The magnetic order is undecided, since the lowest states are too close to rank with confidence."]}, "run_times": {"this_property": ["r²SCAN single point with electric field gradients (5 atoms, 4,800 k-points, spin-polarised): 31 s on 16 vCPUs (Intel Xeon).", "r²SCAN single point with electric field gradients (5 atoms, 2,304 k-points, spin-polarised): 2.1 min on 4 vCPUs (Intel Xeon).", "Together these used 17 vCPU-minutes."]}}